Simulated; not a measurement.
{"formula": "Ca2PbO4", "space_group": "Pbam", "property": "relaxed structure and formation energy", "method": {"name": "r²SCAN", "program": "dft", "known_error": "On oxides and halides in our tests, it missed measured formation enthalpies by 0.07 eV per atom and volumes by 1% on average. Its competing phases and elements may have used any of our builds. Put on one zero, their energies agreed within 0.13 meV per atom in nine of ten, but about one magnetic run in fifty ended in another state."}, "notes": ["A learned potential took the relaxation's first steps, and DFT finished it. No distortion of lower symmetry was looked for, except any that an order of spins or orbitals brings, so the crystal may be unstable against one.", "The values with spin–orbit coupling rest on a further run, with no atom moved. All the others leave it out. In our tests on four compounds of Pb, formation energies lay 0.12 eV per atom below measured enthalpies on average without the coupling, and 0.03 below with it.", "The hull is built from a list of measured and predicted phases of these elements, in the same method. Most of those were relaxed by a learned potential and then loosely by DFT, which in a few left the potential's cell as it was.", "Without spin–orbit coupling, which lowers free atoms of Tl, Pb, Bi and Po, the cohesive energy is too high.", "A label such as O1 counts that element's sites, in the structure's order.", "The formation energy is relative to fcc Ca, fcc Pb and O₂ molecules.", "The gap in r²SCAN is typically 20 to 30% too narrow, by our tests."], "values": {"formation_energy_eV_per_atom": -2.363, "energy_above_hull_meV_per_atom": 0, "cohesive_energy_eV_per_atom": 4.98, "band_gap_eV": 1.96, "gap_is_direct": false, "least_direct_gap_eV": 2.21, "density_g_per_cm3": 6.04, "volume_Å3_per_atom": 13.8, "magnetic_order": "none", "formation_energy_with_spin_orbit_eV_per_atom": -2.329, "band_gap_with_spin_orbit_eV": 1.97, "least_direct_gap_with_spin_orbit_eV": 2.21, "dimensions_of_bonding": 3, "is_polar": false, "nearest_neighbours_Å": {"Pb–O": 2.12, "Ca–O": 2.34}, "neighbours": {"Ca": "7 O (6 at 2.34 to 2.50 and 1 at 2.82 Å)", "Pb": "6 O (2 at 2.12 and 4 at 2.25 Å) [PbO₆ octahedron, angles 82 to 98°]", "O1": "2 Pb at 2.25 Å and 3 Ca (1 at 2.34, 1 at 2.50 and 1 at 2.82 Å)", "O2": "1 Pb at 2.12 Å and 4 Ca at 2.39 Å"}, "shortest_distances_of_other_pairs_Å": {"Ca–Ca": 3.21, "Pb–Pb": 3.39, "Ca–Pb": 3.5}, "lowest_mixture_of_other_formulas": [{"formula": "CaPbO3", "space_group": "R-3", "share_of_atoms": 0.714, "formation_energy_eV_per_atom": -1.964, "structure_is_from": "OQMD"}, {"formula": "CaO", "space_group": "Fm-3m", "share_of_atoms": 0.286, "formation_energy_eV_per_atom": -3.219, "structure_is_from": "the Materials Project"}], "energy_above_that_mixture_meV_per_atom": -41}, "measured": ["Measured at an unlisted temperature: a = 5.832 Å, b = 9.766 Å and c = 3.375 Å (Teichert and Müller-Buschbaum, Zeitschrift für anorganische und allgemeine Chemie, 1992; COD 2002530). The relaxed volume is 0.5% larger. In the measured cell, the relaxed fractional coordinates put every atom within 0.02 Å of its measured place.", "The measured optical gap is 2.94 eV, from a Tauc plot, at an unstated temperature, by diffuse reflectance, on a powder, taken here to be of the form with space group Pbam (Xiong et al., arXiv:2102.01154, 2021).", "Measured: band gap 2.94 eV (orthorhombic, powder).", "Measured: volume 13.73 Å³/atom (diffraction)."], "structure": {"cell": {"a": 5.833, "b": 9.781, "c": 3.387}, "sites": [["Ca", "4g", 0.0723, 0.3184, 0], ["Pb", "2b", 0, 0, 0.5], ["O", "4g", 0.2397, 0.0479, 0], ["O", "4h", 0.1399, 0.7995, 0.5]], "relaxed_in": "r²SCAN", "before_relaxation": {"source": "a measured one from the Crystallography Open Database", "space_group": "Pbam", "cell": {"a": 5.832, "b": 9.766, "c": 3.375}, "sites": [["Ca", "4g", 0.073, 0.3175, 0], ["Pb", "2b", 0, 0, 0.5], ["O", "4g", 0.2379, 0.0492, 0], ["O", "4h", 0.1389, 0.8009, 0.5]]}}, "notes_on_the_results": {"notes": ["Through its 7 O, Ca shares faces with 2 Ca, edges with 3 Ca and 4 Pb, and corners with 6 Ca and 2 Pb. Through its 6 O, Pb shares edges with 8 Ca and 2 Pb, and corners with 4 Ca.", "Learned potentials relaxed some other structures of this formula and put them higher, and DFT didn't calculate them. The nearest is in space group Pnma, and is estimated to lie about 110 meV per atom higher.", "The relaxed crystal is itself among the listed phases, one from the Materials Project, and the Materials Project or the COD lists a sample in its space group.", "No moments survive from a start with parallel spins.", "The band gap is indirect, from the zone-boundary point k = (0, 0, 0.5) to Γ. The least direct gap lies at Γ. Here k is in the reciprocal axes of the conventional cell."]}, "run_times": {"relaxation_and_ground_state": ["r²SCAN single point, 3 runs (14 atoms): from 7 s (48 k-points, spin-polarised) to 10 s (210 k-points) on 4 vCPUs, summing to 25 s.", "r²SCAN relaxation (14 atoms, 48 k-points, 5 steps): 15 s on 4 vCPUs (Intel Xeon Platinum 8488C).", "r²SCAN single point with band energies, 2 runs (14 atoms, 48 k-points): 8 s (bands at 15 k-points) and 19 s (bands at 91 k-points) on 4 vCPUs (Intel Xeon).", "r²SCAN+SOC single point with band energies (14 atoms, 30 k-points, bands at 14 k-points): 16 s on 4 vCPUs (AMD EPYC 9R45).", "Together these used 5.5 vCPU-minutes."]}}